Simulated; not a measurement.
{"series": "Defects on Ga's site in GaSb, at a charge of −2, as scatterers of heat", "what_changes": "the guest", "about": "These values are gathered from the members' own records, and the series may have further members that aren't given here. A pair of members is compared in the methods that have both. The methods disagree on it if two put it in opposite orders, each by more than any stated margin, and it's otherwise too close to tell if one is within that margin. Signs are counted likewise. A percentage is null where the mean size is within the margin. Agreement between methods doesn't show that they're right.", "quantities": [{"quantity": "the thermal resistivity that 1e20 defects per cm³ add at 300 K, in m K/kW", "methods_and_checks": ["Each value is from VASP's force constants in that method, our T-matrix for one defect, and phono3py's Boltzmann equation, with our own sum over the three lowest branches. HSE06 and PBEsol take part of their force constants from r²SCAN, so the three aren't independent. Scattering by free carriers is left out, and for dopants that give them the measured added resistivity is typically four times r²SCAN's. For other impurities r²SCAN's is typically off by a factor of 1.6, either way. Both missed our pass mark of 1.5. Defects nearly always lower the conductivity, so the tally of signs says little here."]}, {"quantity": "the fall in the conductivity, as a mean over directions, at 300 K with 1e20 defects per cm³, in per cent", "methods_and_checks": ["Each value is from VASP's force constants in that method, our T-matrix for one defect, and phono3py's Boltzmann equation, with our own sum over the three lowest branches. HSE06 and PBEsol take part of their force constants from r²SCAN, so the three aren't independent. Scattering by free carriers is left out, and for dopants that give them the measured added resistivity is typically four times r²SCAN's. For other impurities r²SCAN's is typically off by a factor of 1.6, either way. Both missed our pass mark of 1.5. Defects nearly always lower the conductivity, so the tally of signs says little here."]}, {"quantity": "the guest's mean stiffness against being moved alone, as a change in per cent from that of the atom that it replaces", "methods_and_checks": ["Each value is from VASP's force constants in that method, our T-matrix for one defect, and phono3py's Boltzmann equation, with our own sum over the three lowest branches. HSE06 and PBEsol take part of their force constants from r²SCAN, so the three aren't independent. Scattering by free carriers is left out, and for dopants that give them the measured added resistivity is typically four times r²SCAN's. For other impurities r²SCAN's is typically off by a factor of 1.6, either way. Both missed our pass mark of 1.5."]}]}